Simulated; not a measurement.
{"formula": "ZrIr", "space_group": "Pm-3m", "property": "relaxed structure and ground state", "method": {"name": "revPBE", "program": "dft", "in_general": "The crystal is relaxed with density functional theory in a plane-wave PAW code, using revPBE, a GGA functional, with spin. DFT starts from a learned potential's guess (PET-MAD or PET-OMat) where that lies near the starting structure, and from the starting structure too where the guess goes far. A few collinear magnetic orders are tried wherever a moment survives, and the relaxation keeps the starting symmetry unless such an order lowers it. All this is at 0 K, for perfectly ordered crystals, without zero-point energy, spin–orbit coupling, a Hubbard U or long-range dispersion forces."}, "values": {"volume_Å3_per_atom": 18.28, "density_g_per_cm3": 12.88, "formation_energy_eV_per_atom": -0.783, "band_gap_eV": 0.0, "magnetic_order": "none"}, "structure": {"cell": {"a": 3.319}, "sites": [["Zr", "1a", 0, 0, 0], ["Ir", "1b", 0.5, 0.5, 0.5]], "relaxed_in": "revPBE", "starting_structure": "a calculated one from the Materials Project", "before_relaxation": {"space_group": "Pm-3m", "cell": {"a": 3.317}, "sites": [["Zr", "1a", 0, 0, 0], ["Ir", "1b", 0.5, 0.5, 0.5]]}}, "notes_on_the_results": {"notes": ["Relaxed ZrIr: space group Pm-3m, 2 atoms in the primitive cell, 18.28 Å³ per atom, 12.88 g/cm³", "Neighbours: Zr has 8 Ir at 2.87 Å and 6 Zr at 3.32 Å. Ir has 8 Zr at 2.87 Å and 6 Ir at 3.32 Å.", "Formation energy: −0.783 eV per atom, from hcp Zr (space group P6_3/mmc) and fcc Ir (space group Fm-3m).", "Magnetism: no moments. No lower state came from starting with parallel or opposed spins.", "Band gap (revPBE): none, so it is a metal. The density of states at the Fermi level, averaged over about 0.1 eV, is 0.94 per eV per atom."]}, "run_times": {"this_calculation": ["The learned potential PET-MAD, first guess at the structure, which DFT may not use (2 atoms): 11 s on 4 vCPUs (Intel Xeon).", "revPBE single point, 13 runs: from 3 s (2 atoms, 256 k-points, spin-polarised) to 13 s (4 atoms, 1,024 k-points, spin-polarised, light settings) on 4 vCPUs (AMD EPYC), summing to 1.8 min.", "revPBE relaxation, 2 runs (2 atoms, 5 steps): 6 s (2,916 k-points) and 14 s (5,488 k-points) on 4 vCPUs (AMD EPYC).", "revPBE single point with band energies (2 atoms, 1,372 k-points, bands at 204 k-points): 6 s on 4 vCPUs (AMD EPYC).", "Together these used 9.5 vCPU-minutes."]}}